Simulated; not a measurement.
{"formula": "RbRhIO6", "space_group": "P312", "property": "effective masses", "method": {"name": "r²SCAN without spin–orbit coupling or phonons, as the bare bands' conductivity masses, averaged over each edge's carriers at 300 K", "program": "The DFT code and BoltzTraP2 26.3.1"}, "notes": ["A carrier's mass is the harmonic mean over directions.", "The distance to the next band is the least at one k-point, among the states within 0.1 eV of the edge.", "The masses are averaged over magnetic domains.", "A density-of-states mass is that of one band with both spins which would hold as many carriers.", "Spin–orbit coupling on its heavy atoms can change the masses markedly.", "The moments are held in their order, which a real crystal may have lost at 300 K. Another order, even of nearly the same energy, can halve or double a heavy mass.", "Values are capped at 50 mₑ. A heavier mass is only rough, and the interpolation's noise can make it far too light.", "The remaining notes are on the crystal's structure and ground state.", "The magnetic orders were compared without spin–orbit coupling, which is strong on Rh, and can change which is lowest.", "r²SCAN can choose the wrong magnetic order, or give one to a crystal that really has none."], "caution": "Some of these results are doubtful; see the notes after them.", "values": {"electron_mass_mₑ": 6.1, "electron_masses_by_direction_mₑ": {"in the ab plane": 4.2, "along c": "over 50"}, "electron_density_of_states_mass_mₑ": 7.0, "effective_density_of_conduction_states_at_300_K_per_cm3": 4.6e+20, "conduction_bottom_at": "Γ", "distance_to_the_next_conduction_band_of_its_spin_eV": 2.03, "distance_to_the_conduction_bottom_of_the_other_spin_eV": 1.76, "hole_mass_mₑ": 4.9, "hole_masses_by_direction_mₑ": {"in the ab plane": 3.5, "along c": 21}, "hole_density_of_states_mass_mₑ": 3.3, "effective_density_of_valence_states_at_300_K_per_cm3": 1.5e+20, "valence_top_at": "M", "distance_to_the_next_valence_band_of_its_spin_eV": 0.29, "distance_to_the_valence_top_of_the_other_spin_eV": 0.22}, "structure": {"cell": {"a": 5.174, "c": 6.39}, "sites": [["Rb", "1a", 0, 0, 0], ["Rh", "1d", "1/3", "2/3", 0.5], ["I", "1f", "2/3", "1/3", 0.5], ["O", "6l", 0.3831, 0.0116, 0.6689]], "relaxed_in": "r²SCAN", "starting_structure": "a calculated one from the Open Quantum Materials Database"}, "ground_state": {"method": "r²SCAN", "program": "dft", "energy_above_hull_meV_per_atom": 52, "magnetic_order": "ferromagnetic", "kind_of_order_is_decided_in_this_method": false}, "notes_on_the_results": {"notes": ["Electrons, whose edge lies at Γ: 4.20 mₑ in the ab plane and 84 along c, with a harmonic mean of 6.15. Their density-of-states mass, that of one band with both spins which would hold as many carriers as all their valleys do, is 6.96 mₑ. At the edge's own wavevector, the next band of its spin lies 2.19 eV higher. Among the states within 0.1 eV of the edge, that vertical distance falls to about 2.03 eV. The other spin's edge lies about 1.76 eV higher.", "The gap of these bands, 0.41 eV, is well under HSE06's, 1.84, so their edges may be other states than the real ones, or have other shapes.", "The remaining notes are on the crystal's structure and ground state.", "The magnetic order is undecided, since the lowest states are too close to rank with confidence.", "A distortion to a lower symmetry strains the crystal by up to 1.7% and shifts atoms by up to 0.06 Å, which is averaged out in the structure that is given.", "Without a U, the gap in r²SCAN of a compound with moments on an open d shell can be several times too narrow."], "on_the_method": {"known_error": "We have no test on magnets or on bands as narrow as its electrons' and holes', whose masses depend strongly on the functional, and whose real carriers often hop as small polarons."}}, "run_times": {"this_property": ["r²SCAN single point with band energies, 6 runs (9 atoms, 240 k-points, spin-polarised): from 30 s (bands at 1 k-point) to 83 s (bands at 320 k-points) on 16 vCPUs (Intel Xeon), summing to 4.8 min.", "BoltzTraP2, band interpolation and Boltzmann transport (9 atoms, 5 bands, 465 irreducible k-points): 8 s on 4 vCPUs (AMD EPYC).", "Together these used 78 vCPU-minutes."]}}